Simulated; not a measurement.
{"formula": "BaYb2NiO5", "space_group": "Immm", "property": "effective masses", "method": {"name": "r²SCAN+U without spin–orbit coupling or phonons, as the bare bands' conductivity masses, averaged over each edge's carriers at 300 K", "program": "The DFT code and BoltzTraP2 26.3.1", "known_error": "We have no test on magnets or on bands as narrow as its electrons', whose masses depend strongly on the functional and the U, and whose real carriers often hop as small polarons."}, "notes": ["A carrier's mass is the harmonic mean over directions.", "The distance to the next band is the least at one k-point, among the states within 0.1 eV of the edge.", "The masses are averaged over magnetic domains.", "Spin–orbit coupling on its heavy atoms can change the masses markedly.", "The moments are held in their order, which a real crystal may have lost at 300 K. Another order, even of nearly the same energy, can halve or double a heavy mass.", "These masses can depend strongly on the U, and with the same U two codes differed by a quarter in one of our tests. Real carriers in such a crystal may hop as small polarons, which are left out.", "The remaining notes are on the crystal's structure and ground state.", "A real form can lie above another if it is made at high pressure or temperature. DFT can also misrank two forms, as r²SCAN puts rutile above anatase, and hcp Co above bcc.", "r²SCAN binds trivalent Yb too weakly, by about 0.6 eV for each Yb atom beyond its usual error, and divalent YbCl₂ by 0.4, in our tests against measurement. It also puts Yb's filled 4f levels too high, which narrows the gap of a compound of divalent Yb or closes it.", "The ground state's two gaps alone don't show whether spin–orbit coupling has inverted the bands.", "Beside the open 4f shell of trivalent Ce, Eu or Yb, the gap in r²SCAN+U usually opens at the 4f levels, and was 4 to 8 times too narrow in our tests on five oxides.", "r²SCAN+U can choose the wrong magnetic order, or give one to a crystal that really has none."], "caution": "Some of these results are doubtful; see the notes after them.", "structure": {"cell": {"a": 3.748, "b": 5.689, "c": 11.19}, "sites": [["Ba", "2a", 0, 0, 0], ["Yb", "4j", 0.5, 0, 0.2968], ["Ni", "2c", 0.5, 0.5, 0], ["O", "2d", 0.5, 0, 0.5], ["O", "8l", 0, 0.2395, 0.3499]], "relaxed_in": "r²SCAN+U (U = 2.4 eV on Ni)", "starting_structure": "a measured one from the Crystallography Open Database"}, "values": {"electron_mass_mₑ": 25, "electron_masses_by_direction_mₑ": {"along b": 20, "along c": 24, "along a": 35}, "electron_density_of_states_mass_mₑ": 22, "effective_density_of_conduction_states_at_300_K_per_cm3": 2.6e+21, "distance_to_the_next_conduction_band_of_its_spin_eV": 0.0, "hole_mass_mₑ": 1.5, "hole_masses_by_direction_mₑ": {"along a": 0.75, "along c": 2.7, "along b": 4.1}, "hole_density_of_states_mass_mₑ": 1.9, "effective_density_of_valence_states_at_300_K_per_cm3": 6.8e+19, "distance_to_the_next_valence_band_of_its_spin_eV": 0.29}, "ground_state": {"method": "r²SCAN+U", "program": "dft", "energy_above_hull_meV_per_atom": 19, "magnetic_order": "antiferromagnetic"}, "notes_on_the_results": {"notes": ["The gap of these bands, 0.32 eV, is well under HSE06's, 3.58, but HSE06 can overstate the gaps of such compounds, so either may be the nearer.", "The real crystal may be a metal, without these band edges.", "The magnetic cell is twice as large as the crystal's primitive cell. That folds the bands, so the next band can be the same one, brought from another wavevector.", "The remaining notes are on the crystal's structure and ground state.", "Another structure of this formula, a measured one (COD 1006038) in space group Pnma, lies 19 meV per atom below the crystal."]}, "run_times": {"this_property": ["r²SCAN+U single point with band energies, 5 runs (18 atoms, 240 k-points, spin-polarised): from 97 s (bands at 72 k-points) to 3.6 min (bands at 320 k-points) on 16 vCPUs, summing to 13 min.", "BoltzTraP2, band interpolation and Boltzmann transport (18 atoms, 10 bands, 558 irreducible k-points): 7 s on 4 vCPUs (AMD EPYC).", "Together these used 3.5 vCPU-hours."]}}